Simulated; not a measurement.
{"formula": "YWN3", "space_group": "Cmcm", "property": "refractive index and optical absorption", "method": {"name": "r²SCAN by independent particles, moved to HSE06's gap, without excitons, local fields, phonons or spin–orbit coupling", "program": "dft", "known_error": "In our tests on 54 crystals with direct gaps over 1.2 eV, it missed the refractive index measured below the gap by 3% on average, while Abbe numbers were about a quarter too high, and absorption near the edge was often only half the measured."}, "notes": ["If p, d or f levels of W form a band edge, spin–orbit coupling mixes them, which can brighten a weak or forbidden transition, though not one that parity forbids, and can shrink the spread between polarisations.", "The onsets share the error of HSE06's gap. In our tests on 150 semiconductors to which it gave 1 to 4 eV, HSE06 missed the measured gap by 0.3 eV on average, and was up to about 1 eV too narrow in ionic ones.", "Coordinates of k are in the reciprocal axes of the conventional cell.", "The remaining notes are on the crystal's structure and ground state.", "The gap in r²SCAN is typically 20 to 30% too narrow, by our tests."], "caution": "The crystal's structure or ground state is in some doubt; see the notes after the results.", "structure": {"cell": {"a": 3.434, "b": 13.166, "c": 6.029}, "sites": [["Y", "4c", 0, 0.1846, 0.25], ["W", "4c", 0, 0.429, 0.25], ["N", "4c", 0, 0.9965, 0.25], ["N", "8f", 0, 0.3404, 0.0186]], "relaxed_in": "r²SCAN", "starting_structure": "a calculated one from the Materials Project"}, "values": {"refractive_index_at_long_wavelengths": 2.7, "electronic_permittivity": 7.3, "refractive_index_at_589_nm": 2.89, "refractive_index_at_589_nm_by_polarisation": {"along a": 2.98, "along b": 2.7, "along c": 2.99}, "birefringence_at_long_wavelengths": 0.213, "birefringence_at_589_nm": 0.294, "abbe_number": null, "onset_of_direct_absorption_at_1_per_μm_eV": 2.74, "onset_above_band_gap_eV": 0.63, "onset_of_direct_absorption_at_10_per_μm_eV": 3.34, "direct_absorption_at_589_nm_per_μm": 0, "efficiency_of_an_ideal_solar_cell_0.5_μm_thick_by_direct_absorption_percent": 6.6}, "ground_state": {"method": "r²SCAN", "program": "dft", "energy_above_hull_meV_per_atom": 28, "magnetic_order": "none"}, "notes_on_the_results": {"notes": ["Every transition is moved up by 0.70 eV, which makes the least direct gap 2.52 eV, as in HSE06. The band gap in HSE06 is 2.11 eV, and without phonons nothing is absorbed between the two.", "The transition across r²SCAN's least direct gap, at the zone-boundary point k = (0, 1, 0), is forbidden or nearly so: its Kane energy 2|p|²/m is under 0.01 eV. The first transition at that point whose mean Kane energy is 1 eV or more lies 0.85 eV higher.", "Some polarisation reaches 1 per μm at 2.69 eV, and at 2.97 eV all of them do, a spread of 0.28 eV. By axis, it is first reached at 2.71 eV along a, 2.69 eV along b and 2.97 eV along c.", "Up to 10 eV, the mean ε₂, smoothed, has peaks of 7.7 at 4.3 eV, 8.2 at 6.6 eV, 8.3 at 7.7 eV and 7.8 at 8.9 eV.", "The mean index rises by 0.1946 from 656 to 486 nm, for an Abbe number of 9.7, which doesn't count, since the crystal absorbs at or near those wavelengths.", "Sunlight (AM1.5G) offers 12.3 mA/cm² above the band gap of 2.11 eV, of which a film 500 nm thick on a mirror, with no reflection at its front, absorbs 4.0 by direct transitions. With only the radiative loss of a perfect absorber with that gap, a film's efficiency would be 6.6%. With so indirect a gap a real film also absorbs with a phonon's help, as silicon does, and could be far more efficient.", "The remaining notes are on the crystal's structure and ground state.", "The crystal lies 28 meV per atom above another structure of this formula, one from our own calculations in space group Pnma."]}, "run_times": {"this_property": ["HSE06 single point with band energies (10 atoms, 144 k-points, bands at 1 k-point): 22 s on 16 vCPUs (AMD EPYC).", "r²SCAN single point with independent-particle optics, 2 runs (10 atoms, 144 k-points): 12 s (1 k-point for the optics, 35 empty bands) and 2.4 min (51 empty bands) on 4 vCPUs (AMD EPYC).", "Together these used 16 vCPU-minutes."]}}